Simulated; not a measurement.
{"material": "amorphous B₆₂Ti₁₇Si₁₅Al₆ oxide", "family": "silicate glasses and oxynitrides", "design": {"base": "B", "second": "Al", "second_percent": 6, "third": "Si", "third_percent": 15, "fourth": "Ti", "fourth_percent": 17, "nitrogen": 0}, "nominal_atomic_percent": {"Al": 2.26, "B": 23.31, "O": 62.41, "Si": 5.64, "Ti": 6.39}, "method": "One cell of this glass, which learned potentials quenched from the melt and DFT then relaxed. One cell's values scatter about the glass's. Springs kept the hot anions from pairing. So fast a quench leaves more disorder than a real glass has, and the composition may really crystallise or unmix. VASP then calculated the cells in r²SCAN+rVV10 at one k-point, without spin. A cell counts as relaxed if no force is over 0.15 eV/Å. A learned potential proposes how the ions follow a strain or a field, and directions in which it slides are pinned. That can leave one cell's modulus a fifth too high. The moduli are Voigt's averages, an upper bound. Neighbours are counted within 1.32 times the cation's usual distance to its three nearest anions, and their means are over the cations. The mean bond length averages each kind of bond's median. The formation energy is from the elements' crystals and molecules, whose runs had their own cutoff and k-meshes, with no correction. The electrons' responses are plain r²SCAN's. The spectrum is of independent electrons on a finer mesh, with the empty bands raised by HSE06's shift. Tauc's line is fitted where α is 30,000 to 200,000 per cm, and no gap is given where it ends well below the cells' lowest transitions. The index is at 633 nm, from ε∞ in a finite field, with that spectrum's dispersion.", "check_against_measurements": {"summary": "Against measurements on dense films and bulk glasses of oxides and oxynitrides, this method's mean error, and its root-mean-square error in a change, were: density 1% low and 5% (45 cases); Young's modulus 18% low and 21% (29 cases); index 1% high and 3% (34 cases); dielectric constant κ 3% low and 37% (76 cases); Tauc gap 13% low and 23% (31 cases, and 1 with no value). Over amorphous materials of all sorts, they were 1% high and 2% for 50 bond lengths, and 1% high and 13% for 53 coordination numbers. No formation energy or thermal conductivity was compared.", "properties": {"density": {"bar": "met", "least_change_taken_as_resolved": "12%"}, "Young's modulus": {"bar": "missed, with an error in a change of 21% (23% among films), against a bar of 11% and 64% for predicting no change", "least_change_taken_as_resolved": "26%"}, "refractive index": {"bar": "missed, with an error in a change of 4.1% among films, against a bar of 3.5% and 19% for predicting no change", "least_change_taken_as_resolved": "7%"}, "dielectric constant κ": {"bar": "missed, with an error in a change of 37% (45% among films), against a bar of 15% and 90% for predicting no change", "least_change_taken_as_resolved": "57%"}, "Tauc gap": {"bar": "missed, with an error in a change of 23%, against a bar of 9% and 39% for predicting no change", "least_change_taken_as_resolved": "26%"}, "mean bond length": {"bar": "missed, with an error in a change of 2.7% among films, against a bar of 2% and 22% for predicting no change", "least_change_taken_as_resolved": "4%"}, "mean coordination number": {"bar": "missed, with an error in a change of 13% (15% among films), against a bar of 10% and 69% for predicting no change", "least_change_taken_as_resolved": "17%"}}}, "atoms_in_the_cell": {"Al": 3, "B": 23, "O": 63, "Si": 5, "Ti": 7}, "density_g_per_cm3": 2.451, "youngs_modulus_gpa": 56.619, "mean_coordination": 3.763, "mean_bond_length_angstrom": 1.585, "formation_energy_ev_per_atom": -2.764, "bulk_modulus_gpa": 37.14, "shear_modulus_gpa": 22.722, "failures": [], "structure_from_the_learned_potential": {"cubic_cell_side_angstrom": 10.646, "positions_angstrom": {"Al": [[7.078, 3.241, 4.284], [8.35, 9.683, 6.237], [4.793, 2.877, 2.885]], "B": [[7.407, 7.971, 4.333], [0.575, 6.668, 3.008], [1.712, 3.729, 7.017], [7.01, 2.137, 9.878], [9.194, 1.297, 9.733], [5.643, 7.893, 10.253], [0.113, 8.78, 1.891], [3.462, 9.76, 3.477], [4.81, 2.052, 5.714], [2.967, 0.755, 1.701], [3.881, 4.779, 0.349], [3.457, 8.407, 8.845], [6.716, 5.895, 5.408], [2.888, 10.636, 9.934], [7.563, 6.487, 9.585], [4.101, 10.191, 5.725], [2.319, 7.313, 6.821], [5.435, 1.871, 8.074], [8.95, 1.787, 5.833], [5.807, 10.123, 7.432], [4.422, 6.361, 6.193], [9.715, 3.118, 3.224], [10.636, 8.138, 7.1]], "O": [[9.535, 8.462, 6.464], [1.769, 3.784, 5.655], [9.872, 6.328, 3.013], [4.09, 0.924, 5.668], [5.186, 6.846, 0.549], [4.22, 1.413, 2.099], [7.07, 9.801, 7.431], [1.068, 7.617, 6.41], [9.413, 1.856, 2.775], [7.701, 2.236, 5.524], [1.205, 1.249, 4.55], [5.957, 2.741, 9.013], [2.522, 10.457, 2.781], [5.34, 0.566, 8.213], [9.222, 0.523, 6.117], [6.708, 5.266, 9.579], [1.548, 5.785, 3.333], [1.14, 3.482, 9.902], [1.121, 6.107, 10.017], [3.201, 6.843, 5.881], [5.082, 2.657, 6.971], [5.529, 6.681, 5.502], [6.675, 4.972, 4.293], [3.37, 9.506, 4.804], [5.077, 4.195, 0.818], [7.494, 9.19, 4.761], [1.556, 2.48, 7.55], [8.075, 1.697, 9.054], [7.495, 3.164, 0.194], [6.395, 1.152, 0.142], [9.059, 0.971, 0.402], [4.833, 9.519, 6.639], [4.603, 9.406, 2.768], [7.465, 5.43, 1.509], [6.992, 5.124, 6.667], [8.713, 3.97, 3.534], [2.411, 1.19, 9.55], [2.92, 5.226, 1.175], [3.52, 4.683, 9.679], [7.854, 6.791, 5.011], [0.396, 3.341, 3.444], [4.076, 6.693, 2.982], [1.776, 4.861, 7.762], [3.63, 4.072, 3.321], [10.419, 1.299, 9.128], [1.807, 1.554, 1.532], [6.949, 0.152, 2.359], [0.065, 8.273, 8.487], [4.546, 5.449, 7.256], [2.789, 7.496, 8.094], [6.961, 7.651, 9.713], [5.289, 2.665, 4.636], [6.584, 2.792, 2.602], [0.915, 7.926, 2.623], [4.722, 8.184, 9.23], [10.543, 10.024, 2.383], [3.445, 10.558, 0.553], [6.99, 7.556, 3.037], [5.813, 9.009, 0.603], [8.884, 6.272, 9.52], [2.79, 9.58, 9.107], [9.99, 2.738, 5.764], [10.254, 8.37, 0.697]], "Si": [[0.743, 2.739, 4.968], [1.883, 4.843, 9.398], [6.647, 4.53, 0.471], [3.033, 5.443, 2.793], [1.166, 2.079, 9.082]], "Ti": [[5.483, 10.637, 1.285], [10.388, 7.277, 9.895], [0.683, 0.94, 2.811], [7.798, 1.531, 1.628], [8.156, 5.802, 3.196], [5.299, 7.706, 2.151], [5.89, 4.509, 7.859]]}}, "structure_relaxed_by_dft": {"cubic_cell_side_angstrom": 10.71, "positions_angstrom": {"Al": [[7.118, 3.283, 4.291], [8.4, 9.751, 6.27], [4.817, 2.913, 2.913]], "B": [[7.457, 8.029, 4.361], [0.566, 6.699, 3.032], [1.75, 3.698, 7.058], [6.987, 2.165, 9.955], [9.188, 1.351, 9.777], [5.69, 7.921, 10.35], [0.114, 8.804, 1.859], [3.481, 9.841, 3.509], [4.897, 2.068, 5.729], [2.99, 0.796, 1.741], [3.901, 4.845, 0.368], [3.532, 8.392, 8.906], [6.786, 5.945, 5.45], [2.906, 10.664, 10.028], [7.614, 6.521, 9.659], [4.157, 10.235, 5.758], [2.347, 7.332, 6.851], [5.469, 1.884, 8.12], [8.981, 1.826, 5.875], [5.846, 10.176, 7.473], [4.48, 6.383, 6.246], [9.77, 3.157, 3.226], [0.01, 8.176, 7.096]], "O": [[9.638, 8.572, 6.459], [1.8, 3.734, 5.691], [9.925, 6.353, 3.039], [4.248, 0.9, 5.637], [5.276, 6.892, 0.633], [4.244, 1.443, 2.148], [7.109, 9.834, 7.452], [1.088, 7.613, 6.427], [9.497, 1.894, 2.751], [7.739, 2.302, 5.55], [1.127, 1.251, 4.547], [5.932, 2.763, 9.085], [2.542, 10.547, 2.817], [5.398, 0.574, 8.246], [9.222, 0.552, 6.157], [6.74, 5.308, 9.643], [1.562, 5.834, 3.353], [1.176, 3.475, 9.954], [1.108, 6.107, 10.032], [3.251, 6.847, 5.93], [5.158, 2.663, 6.995], [5.592, 6.714, 5.566], [6.743, 5.018, 4.33], [3.399, 9.573, 4.84], [5.097, 4.246, 0.825], [7.548, 9.251, 4.791], [1.585, 2.456, 7.613], [8.05, 1.73, 9.113], [7.491, 3.19, 0.204], [6.373, 1.18, 0.155], [9.058, 1.008, 0.385], [4.841, 9.563, 6.715], [4.624, 9.488, 2.795], [7.511, 5.458, 1.518], [7.071, 5.162, 6.72], [8.741, 3.989, 3.522], [2.308, 1.087, 9.611], [2.968, 5.347, 1.199], [3.526, 4.728, 9.765], [7.915, 6.846, 5.032], [0.37, 3.414, 3.505], [4.098, 6.76, 3.051], [1.824, 4.839, 7.798], [3.66, 4.123, 3.322], [10.411, 1.382, 9.166], [1.816, 1.589, 1.573], [6.998, 0.17, 2.355], [0.065, 8.277, 8.496], [4.61, 5.458, 7.314], [2.8, 7.553, 8.122], [7.033, 7.689, 9.855], [5.326, 2.742, 4.66], [6.607, 2.819, 2.617], [0.884, 7.966, 2.639], [4.777, 8.051, 9.281], [10.616, 10.076, 2.297], [3.471, 10.68, 0.583], [7.016, 7.602, 3.07], [5.775, 9.1, 0.573], [8.933, 6.298, 9.541], [2.93, 9.584, 9.231], [10.043, 2.763, 5.82], [10.334, 8.358, 0.664]], "Si": [[0.717, 2.756, 4.992], [1.899, 4.844, 9.436], [6.668, 4.576, 0.478], [3.057, 5.508, 2.826], [1.145, 2.066, 9.135]], "Ti": [[5.502, 0.006, 1.293], [10.447, 7.29, 9.91], [0.67, 0.917, 2.798], [7.836, 1.564, 1.646], [8.206, 5.833, 3.201], [5.316, 7.771, 2.218], [5.964, 4.531, 7.896]]}}, "run_times": ["melt and quench on the learned potential PET-MAD-S 1.6 (with VASP's single points, to correct its pressure), 6 runs (101 to 104 atoms): 3,591 to 6,326 s each on 4 vCPUs (AMD EPYC, Intel Xeon).", "r²SCAN+rVV10 relaxation in VASP, 6 runs (101 to 104 atoms): 504 to 2,031 s each on 16 vCPUs (AMD EPYC, Intel Xeon).", "r²SCAN response to a field in VASP, 4 runs (101 to 104 atoms): 1,007 to 2,326 s each on 16 vCPUs (AMD EPYC, Intel Xeon).", "r²SCAN response to a field in VASP (again, by damped steps, as the Born charges had missed their sum rule), 2 runs (101 atoms): 1,966 to 2,981 s each on 16 vCPUs (AMD EPYC).", "r²SCAN+rVV10 force constants in VASP, 3 runs (101 to 104 atoms): 854 to 1,321 s each on 16 vCPUs (AMD EPYC).", "r²SCAN+rVV10 elastic constants in VASP, 5 runs (101 to 104 atoms): 818 to 1,659 s each on 16 vCPUs (AMD EPYC, Intel Xeon).", "HSE06 levels in VASP, 4 runs (101 to 104 atoms): 92 to 183 s each on 16 vCPUs (AMD EPYC, Intel Xeon).", "r²SCAN optical spectrum in VASP, 4 runs (101 to 104 atoms): 541 to 846 s each on 16 vCPUs (AMD EPYC, Intel Xeon).", "r²SCAN+rVV10 elastic constants in VASP, with no result: 1,307 s on 16 vCPUs (AMD EPYC).", "r²SCAN response to a field in VASP (again, by damped steps, as the Born charges had missed their sum rule), with no result: 2,835 s on 16 vCPUs (AMD EPYC)."]}